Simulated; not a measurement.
{"formula": "La2Rh3ZnSn4", "space_group": "P-4m2", "property": "optical response and colour of a metal", "method": {"name": "r²SCAN", "program": "dft", "known_error": "In our tests on 21 metals, its reflectance near 633 nm missed the measured one by 4 percentage points in the median, but by 19 to 28 in copper, TiN and AuAl₂, and in an earlier test by 38 in VN."}, "notes": ["The spectrum is that of independent particles, without local fields or spin–orbit coupling. The free electrons' damping isn't calculated, but taken as 0.1 eV. The transitions between bands are smeared by 0.1 eV, and their lifetimes, which would smooth peaks and dips, are left out.", "A reflectance is a flat surface's at normal incidence, and the colour is that of its mirror reflection in daylight. They and ε are means over polarisations. The film is free-standing and has that mean ε, and the sunlight is AM1.5G. The sphere is far smaller than the wavelength, and a value for a range is a mean over photon energy. The dip is the lowest clear local minimum from 390 to 750 nm, and its place is only rough.", "r²SCAN misplaces the f levels of La, so the transitions from or to them are unreliable.", "The lowest plasmon is taken as the first energy at which ε₁ rises through zero with an ε₂ under 2, or under 5 if that zero is sharp. The strongest peak of energy loss can lie far higher. Over 8 eV ε₁ often grazes zero, so the plasmon can be many eV wide, and another zero could have counted. Its energy hasn't been tested against measurement."], "structure": {"cell": {"a": 4.563, "c": 10.659}, "sites": [["La", "2g", 0, 0.5, 0.2476], ["Rh", "1a", 0, 0, 0], ["Rh", "2g", 0, 0.5, 0.6253], ["Zn", "1b", 0.5, 0.5, 0], ["Sn", "1c", 0.5, 0.5, 0.5], ["Sn", "1d", 0, 0, 0.5], ["Sn", "2g", 0, 0.5, 0.8676]], "relaxed_in": "r²SCAN", "starting_structure": "a calculated one from the Alexandria database"}, "values": {"unscreened_plasma_energy_of_free_electrons_eV": 4.0, "least_unscreened_plasma_energy_over_polarisations_eV": 2.64, "polarisation_of_plasmon_and_onset": "across c", "lowest_plasmon_eV": 13.61, "interband_onset_eV": null, "reflectance_percent": {"450 nm": 40, "550 nm": 48, "633 nm": 53, "650 nm": 54}, "permittivity_at_633_nm": {"ε1": -3.6, "ε2": 13}, "dip_in_reflectance": {"wavelength_nm": 410, "reflectance_percent": 36}, "interband_ε2": {"0.5 eV": 62, "0.75 eV": 36, "1 eV": 33, "1.25 eV": 19, "1.5 eV": 16, "2 eV": 13, "3 eV": 8.8, "5 eV": 8.1}, "plasmonic_quality_−ε1/ε2_at_633_nm": 0.27, "colour_CIELAB": {"L*": 75, "a*": 0, "b*": 9, "C*": 9}, "sunlight_absorbed_by_an_opaque_piece_percent": 43, "daylight_through_a_10_nm_film_percent": 36, "width_of_hyperbolic_range_eV": 0.0, "absorption_of_a_small_sphere_in_water_um2_per_um3": {"400 to 700 nm": 22, "700 to 1350 nm": 7.0}, "mean_interband_ε2_from_800_to_2500_nm": 30}, "ground_state": {"method": "r²SCAN", "program": "dft", "energy_above_hull_meV_per_atom": 45, "magnetic_order": "none"}, "notes_on_the_results": {"notes": ["The free electrons' plasma energy is 4.00 eV (4.5 across c and 2.6 along c). The plasmon is given for light polarised across c, where the crystal conducts best. That polarisation's ε₁ first rises through zero at 2.79 eV, but with an ε₂ of 8.6 that is too damped to count as a plasmon. The lowest zero that is sharp, or has little loss, is the plasmon at 13.61 eV.", "For light polarised across c, the ε₂ of the transitions between bands is already over 1 at 0.3 eV, the lowest energy that is looked at, so no onset is given. A clear window, in which it stays under 1 just above the plasmon, is looked for only where the plasmon lies under 5 eV.", "At 633 nm, depending on the polarisation, it reflects 56% across c and 46% along c, a contrast of 9 points by the unrounded values.", "The absorption of a small sphere of it in water has no strong, clear peak between 0.5 and 5 eV, but rises to 57 μm² per μm³ by 5 eV. The sphere's plasmon needs ε₁ near −3.5 and a small ε₂.", "From 4.04 eV to 4.52 eV, ε₁ is negative for one polarisation and positive for another, and that is the widest of several such stretches. But to count as hyperbolic it has to be larger in size than ε₂ in both, and no such range is 0.05 eV wide. Within that stretch it comes nearest at 4.42 eV, where ε is 0.75 + 8.7i across c and −0.66 + 7.8i along c."]}, "run_times": {"this_property": ["r²SCAN single point with independent-particle optics (10 atoms, 256 k-points, 128-point k-mesh for the optics, 176 bands, k·p interpolation between the k-points): 86 s on 4 vCPUs (AMD EPYC)."]}}